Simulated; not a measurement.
{"material": "amorphous SiO₂/largely crystalline HfO₂ with an oxide layer of 75% P and 25% Nb", "family": "dipole layers between amorphous silica and largely crystalline hafnia", "design": {"dopant": "Nb", "codopant": "P", "share": 75}, "added_cations_1e14_per_cm2": {"Nb": 1.81, "P": 5.44}, "method": "Learned potentials made this structure. NEP89 quenched the two films, and PET-MAD relaxed them, and then, with every mass set to 25 u, melted the middle of the stack at 5000 K, held it at 3200 K for 4.5 ps, cooled it to 1400 K in 9 ps and then to 100 K, and relaxed it. r²SCAN at 500 eV (PAW, Γ point, dipole correction) then relaxed it for up to 12 steps, towards 0.12 eV/Å. Atoms tagged 0 stayed where the potentials put them, and those tagged 2 moved as one body. The undoped stacks' and crystalline oxides' values were calculated beforehand in the DFT code, with the same PAW files. A threshold shift is the vacuum step of a blank, which is the same stack with a layer of HfO₂, less this stack's. Each film's order is measured by the strongest Bragg peak of its outermost 12 cations, which is 1 in a perfect crystal. With only that many atoms, even a glass has a sizeable peak by chance. They are mostly atoms that are held during the melt, so either film can be less ordered nearer the layer. A cell counts only if a chain of bonds to oxygen joins the silica to the hafnia. By our own rule, a bond is within 1.25 times the sum of two covalent radii, or 3.1 Å for Ag, Cd, Hg, Tl, Pb, Bi and Po. This test wasn't applied to the blank's cells, or to those of the check against measurements. In trials with P alone, no chain of bonds joined the silica to the hafnia in 3 of 16 cells. The shift of such a cell is that of two separate faces with the oxide between them, and not of a bonded gate stack.", "check_against_measurements": "This method missed its check: for six elements, differences between mean shifts were 0.32 V off, where 0.25 was allowed and predicting no change gives 0.44. That supports a large change's direction, and not its size. The other quantities are unchecked. No measured shift was compared for Nb. No measured shift was compared for P.", "limits": "There is no silicon channel, gate metal or fixed charge, and the layer was put at the interface by hand. The potentials have no explicit long-range electrostatics. PET-MAD's energies favour large dipoles more than r²SCAN's do, so it probably exaggerates differences between layers. The slab's free faces can set its gap. The melt's height is fixed by an assumed volume for each oxide, which the added thickness mostly repeats.", "zero_of_the_shifts": "The blank only adds HfO₂ to HfO₂, which should shift nothing, yet its vacuum step lies 0.26 ± 0.05 V from that of the stack with no layer, for an unknown cause. So the zero of these shifts is unsure by about that much, and those from the blank were mostly more negative than the measured ones.", "threshold_shift_of_all_cells_V": {"mean": -0.595, "standard_error": 0.086, "cells": 114, "mean_from_the_stack_with_no_layer": -0.318}, "r2SCAN": {"vacuum_step_hafnia_less_silica_eV": -0.285, "slab_gap_eV": 3.748, "highest_filled_state_shares": {"O": 0.96, "Si": 0.0, "Hf": 0.04, "P": 0.0, "Nb": 0.0}, "lowest_empty_state_shares": {"O": 0.35, "Si": 0.0, "Hf": 0.02, "P": 0.02, "Nb": 0.62}, "threshold_shift_V": -1.067, "largest_force_left_eV_per_angstrom": 0.119, "dopants": {"Nb": {"effective_coordination_number": 4.3, "oxygen_bond_angstrom": 1.899, "share_of_its_oxygens_on_Si": 0.0, "share_of_its_oxygens_on_Hf": 0.78}, "P": {"effective_coordination_number": 3.85, "oxygen_bond_angstrom": 1.533, "share_of_its_oxygens_on_Si": 0.1, "share_of_its_oxygens_on_Hf": 0.52}}, "strongest_Bragg_peak_of_the_outermost": {"Hf": 1.0, "Si": 0.66}, "fewest_bonds_to_cut_to_part_the_films": 2, "Si_O_Si_bridges": 47, "oxygens_on_one_Si": 2, "O_O_bonds": 0}, "structure_from_the_learned_potentials": {"cell_angstrom": [10.5, 10.5, 30.0], "elements": "O O O O Si O O Si O Si O Si O O O O O Si Si O O Si Si Si O Si O O O Si O O O Si Si O O O Si O Si O O Si O Si O O Si O O O O O Si O O O O O O Si O Si Si O O O Si O O Si O O Hf O O O O O Hf O Hf Hf O O O Hf Hf O Hf Hf O O Hf Hf O O O O O O O O O Hf O O Hf Hf O O O O O O O Hf O O O Hf Hf Hf O Hf Hf O O O Hf O O O Hf O O O Hf O Hf O Hf O P O O O O O P P O Nb O P P O O O O O O O O O O O O Nb O P", "tags": "1110101011001110101010100111111101010000011100000000000110011100111100011122121222121121222221111111221212212122121121211121112222122112211121221111111111111111111111111111", "positions_angstrom": [[2.474, 5.913, 11.413], [7.857, 8.392, 9.543], [9.668, 2.304, 11.979], [5.884, 2.443, 5.468], [0.576, 1.829, 11.372], [0.564, 1.267, 5.383], [7.083, 1.708, 11.923], [8.22, 1.629, 8.268], [8.709, 5.965, 9.347], [3.672, 5.472, 10.415], [4.979, 0.571, 7.233], [3.121, 4.092, 7.65], [3.572, 0.46, 14.574], [0.596, 9.462, 9.697], [1.066, 8.065, 11.901], [8.508, 2.124, 5.228], [9.301, 9.295, 11.609], [9.2, 8.319, 5.845], [1.486, 8.337, 8.95], [8.0, 7.351, 5.239], [5.647, 0.718, 9.968], [5.835, 0.018, 8.486], [8.001, 8.463, 11.15], [1.862, 1.843, 8.745], [3.276, 1.653, 5.599], [4.373, 7.857, 8.992], [8.381, 2.081, 9.77], [3.136, 4.995, 8.975], [10.288, 5.665, 11.49], [1.05, 6.616, 11.139], [8.03, 4.242, 11.298], [0.977, 6.913, 9.541], [7.012, 6.582, 7.516], [8.741, 5.67, 10.953], [3.934, 6.487, 6.137], [3.015, 8.606, 9.443], [9.583, 1.3, 7.464], [5.411, 6.386, 5.443], [4.66, 1.943, 6.417], [0.157, 7.94, 5.196], [6.974, 6.236, 5.915], [0.931, 0.327, 11.906], [3.117, 1.974, 9.869], [8.258, 2.637, 11.269], [1.915, 0.639, 7.653], [9.534, 1.0, 5.861], [1.792, 3.168, 7.782], [2.84, 7.321, 5.278], [8.152, 7.243, 8.476], [7.395, 0.229, 8.08], [2.162, 9.77, 5.392], [4.149, 7.168, 7.579], [7.429, 4.682, 5.596], [3.195, 5.057, 6.362], [1.643, 8.293, 5.775], [3.904, 2.252, 12.727], [4.703, 6.704, 10.125], [9.048, 9.944, 5.594], [7.467, 2.858, 7.51], [7.992, 6.931, 11.65], [4.194, 4.093, 11.104], [6.23, 0.403, 11.451], [4.41, 3.12, 7.507], [1.981, 0.748, 6.008], [3.241, 2.797, 11.3], [0.583, 1.796, 9.739], [5.493, 8.971, 8.744], [1.706, 2.922, 11.8], [7.337, 3.072, 5.902], [9.196, 7.953, 7.448], [1.437, 8.235, 7.372], [0.373, 9.42, 11.32], [7.208, 10.484, 15.01], [2.941, 3.652, 17.321], [2.171, 0.506, 24.376], [0.419, 6.904, 24.801], [0.649, 5.789, 17.553], [2.175, 9.753, 22.792], [1.164, 2.179, 19.186], [5.672, 9.76, 22.789], [9.17, 0.507, 24.374], [5.672, 7.233, 22.99], [7.9, 9.419, 19.462], [5.671, 0.51, 24.373], [6.782, 0.513, 19.662], [1.997, 9.498, 16.359], [5.671, 1.983, 22.983], [5.456, 4.457, 20.518], [7.423, 8.347, 23.272], [7.422, 4.464, 24.746], [5.671, 5.759, 24.377], [0.423, 3.092, 23.274], [3.923, 4.464, 24.749], [0.95, 8.145, 21.043], [0.177, 7.206, 19.302], [9.27, 5.04, 17.215], [4.098, 3.046, 21.252], [6.512, 8.164, 18.785], [4.24, 5.953, 21.284], [2.705, 4.465, 19.652], [0.422, 4.462, 24.746], [9.172, 7.228, 22.98], [8.996, 6.058, 18.981], [7.425, 6.907, 24.799], [7.332, 8.465, 21.145], [7.422, 3.096, 23.272], [2.172, 7.225, 22.986], [7.086, 3.123, 21.111], [3.92, 8.345, 23.276], [8.841, 4.647, 20.511], [7.422, 9.714, 24.747], [0.42, 9.712, 24.743], [5.232, 2.831, 19.153], [2.172, 1.975, 22.985], [9.86, 3.338, 16.466], [3.707, 0.728, 20.19], [3.92, 6.905, 24.804], [5.688, 7.378, 20.556], [9.173, 1.978, 22.985], [4.901, 8.415, 15.604], [3.951, 8.506, 21.115], [2.338, 9.732, 20.656], [3.921, 3.096, 23.274], [5.419, 7.171, 17.333], [0.213, 5.63, 20.736], [2.248, 5.974, 21.071], [2.171, 5.756, 24.378], [5.671, 4.511, 22.791], [3.921, 1.655, 24.8], [3.923, 9.714, 24.75], [3.193, 2.516, 19.003], [7.421, 1.657, 24.798], [9.169, 9.756, 22.79], [2.256, 6.868, 19.233], [5.568, 1.493, 20.738], [9.173, 4.505, 22.788], [0.422, 1.654, 24.804], [3.666, 6.311, 16.766], [9.112, 1.905, 17.549], [2.827, 0.926, 17.528], [9.171, 5.758, 24.372], [9.592, 8.709, 18.839], [0.423, 8.342, 23.272], [2.174, 4.504, 22.793], [8.313, 9.618, 15.89], [5.063, 0.176, 12.593], [5.673, 1.834, 14.428], [8.684, 3.59, 18.709], [9.433, 1.121, 19.51], [7.022, 5.95, 16.586], [0.164, 1.694, 20.243], [1.553, 0.015, 17.455], [7.382, 2.192, 16.266], [2.521, 5.377, 17.841], [5.406, 0.655, 16.641], [7.727, 6.752, 15.406], [4.465, 1.143, 13.62], [1.511, 9.733, 18.786], [9.178, 6.293, 15.562], [7.066, 5.73, 20.808], [8.217, 10.359, 17.246], [7.054, 6.803, 14.121], [10.327, 2.976, 21.05], [0.287, 0.739, 17.097], [9.544, 9.497, 15.134], [0.808, 0.625, 21.103], [4.216, 8.85, 17.988], [7.59, 8.235, 16.178], [5.201, 5.978, 18.975], [3.978, 9.718, 16.424], [6.813, 9.427, 11.602], [6.439, 1.192, 15.681]]}, "structure_after_r2SCAN": {"cell_angstrom": [10.5, 10.5, 30.0], "elements": "O O O O Si O O Si O Si O Si O O O O O Si Si O O Si Si Si O Si O O O Si O O O Si Si O O O Si O Si O O Si O Si O O Si O O O O O Si O O O O O O Si O Si Si O O O Si O O Si O O Hf O O O O O Hf O Hf Hf O O O Hf Hf O Hf Hf O O Hf Hf O O O O O O O O O Hf O O Hf Hf O O O O O O O Hf O O O Hf Hf Hf O Hf Hf O O O Hf O O O Hf O O O Hf O Hf O Hf O P O O O O O P P O Nb O P P O O O O O O O O O O O O Nb O P", "tags": "1110101011001110101010100111111101010000011100000000000110011100111100011122121222121121222221111111221212212122121121211121112222122112211121221111111111111111111111111111", "positions_angstrom": [[2.487, 5.979, 11.392], [7.833, 8.382, 9.55], [9.63, 2.299, 11.961], [5.884, 2.443, 5.468], [0.542, 1.867, 11.338], [0.564, 1.267, 5.383], [7.029, 1.735, 11.93], [8.22, 1.629, 8.268], [8.696, 5.976, 9.366], [3.674, 5.496, 10.407], [4.979, 0.571, 7.233], [3.121, 4.092, 7.65], [3.248, 0.411, 14.393], [0.628, 9.498, 9.68], [1.01, 8.096, 11.89], [8.508, 2.124, 5.228], [9.286, 9.391, 11.538], [9.2, 8.319, 5.845], [1.497, 8.351, 8.95], [8.0, 7.351, 5.239], [5.628, 0.707, 9.967], [5.835, 0.018, 8.486], [7.999, 8.502, 11.156], [1.862, 1.843, 8.745], [3.276, 1.653, 5.599], [4.387, 7.856, 8.989], [8.343, 2.093, 9.771], [3.124, 5.005, 8.971], [10.304, 5.66, 11.478], [1.044, 6.643, 11.137], [8.024, 4.262, 11.309], [0.956, 6.941, 9.538], [7.012, 6.582, 7.516], [8.749, 5.689, 10.975], [3.934, 6.487, 6.137], [3.028, 8.594, 9.449], [9.583, 1.3, 7.464], [5.411, 6.386, 5.443], [4.66, 1.943, 6.417], [0.157, 7.94, 5.196], [6.974, 6.236, 5.915], [0.939, 0.376, 11.884], [3.105, 1.979, 9.846], [8.216, 2.65, 11.273], [1.915, 0.639, 7.653], [9.534, 1.0, 5.861], [1.792, 3.168, 7.782], [2.84, 7.321, 5.278], [8.152, 7.243, 8.476], [7.395, 0.229, 8.08], [2.162, 9.77, 5.392], [4.149, 7.168, 7.579], [7.429, 4.682, 5.596], [3.195, 5.057, 6.362], [1.643, 8.293, 5.775], [3.75, 2.222, 12.638], [4.736, 6.696, 10.097], [9.048, 9.944, 5.594], [7.467, 2.858, 7.51], [8.056, 6.978, 11.694], [4.173, 4.11, 11.089], [6.184, 0.417, 11.471], [4.41, 3.12, 7.507], [1.981, 0.748, 6.008], [3.174, 2.848, 11.245], [0.559, 1.798, 9.707], [5.498, 8.969, 8.718], [1.63, 3.025, 11.694], [7.337, 3.072, 5.902], [9.196, 7.953, 7.448], [1.437, 8.235, 7.372], [0.369, 9.47, 11.298], [6.77, 10.544, 15.068], [2.373, 3.729, 17.35], [1.589, 0.564, 24.411], [-0.164, 6.962, 24.835], [0.043, 5.844, 17.597], [1.592, 9.81, 22.827], [0.623, 2.247, 19.234], [5.09, 9.818, 22.823], [8.588, 0.565, 24.409], [5.089, 7.291, 23.024], [7.299, 9.483, 19.51], [5.089, 0.568, 24.407], [6.26, 0.619, 19.72], [1.441, 9.622, 16.325], [5.089, 2.041, 23.017], [4.888, 4.507, 20.558], [6.84, 8.404, 23.307], [6.84, 4.522, 24.78], [5.089, 5.817, 24.412], [-0.159, 3.15, 23.309], [3.34, 4.521, 24.784], [0.404, 8.189, 21.061], [-0.411, 7.247, 19.346], [8.673, 5.104, 17.264], [3.534, 3.094, 21.283], [5.896, 8.254, 18.821], [3.669, 5.999, 21.319], [2.144, 4.53, 19.678], [-0.161, 4.52, 24.78], [8.59, 7.286, 23.014], [8.389, 6.131, 19.022], [6.842, 6.964, 24.834], [6.733, 8.525, 21.182], [6.84, 3.154, 23.306], [1.589, 7.283, 23.021], [6.517, 3.187, 21.155], [3.338, 8.402, 23.311], [8.258, 4.715, 20.566], [6.84, 9.772, 24.782], [-0.162, 9.77, 24.778], [4.669, 2.878, 19.198], [1.589, 2.033, 23.019], [9.311, 3.413, 16.541], [3.147, 0.776, 20.21], [3.337, 6.963, 24.839], [5.106, 7.431, 20.601], [8.59, 2.036, 23.019], [4.342, 8.44, 15.59], [3.356, 8.547, 21.148], [1.765, 9.798, 20.677], [3.339, 3.154, 23.309], [4.815, 7.236, 17.377], [-0.364, 5.699, 20.779], [1.685, 6.055, 21.116], [1.589, 5.814, 24.412], [5.089, 4.569, 22.825], [3.338, 1.713, 24.835], [3.34, 9.771, 24.784], [2.644, 2.593, 19.023], [6.838, 1.715, 24.832], [8.587, 9.814, 22.824], [1.678, 6.926, 19.258], [4.994, 1.535, 20.795], [8.59, 4.563, 22.823], [-0.161, 1.711, 24.838], [3.065, 6.383, 16.809], [8.582, 1.978, 17.626], [2.3, 1.019, 17.503], [8.589, 5.816, 24.406], [9.031, 8.795, 19.002], [-0.16, 8.399, 23.306], [1.591, 4.562, 22.828], [7.83, 9.643, 15.958], [4.978, 0.184, 12.573], [5.305, 1.876, 14.453], [8.112, 3.658, 18.765], [8.899, 1.199, 19.559], [6.378, 6.026, 16.547], [-0.376, 1.767, 20.295], [1.023, 0.122, 17.453], [6.856, 2.244, 16.378], [1.923, 5.443, 17.878], [4.88, 0.681, 16.632], [7.145, 6.813, 15.402], [4.238, 1.109, 13.55], [0.976, 9.839, 18.777], [8.581, 6.325, 15.593], [6.486, 5.795, 20.848], [7.712, 10.378, 17.313], [6.544, 6.88, 14.081], [9.778, 3.044, 21.097], [-0.244, 0.85, 17.107], [9.068, 9.489, 15.22], [0.257, 0.692, 21.151], [3.618, 8.928, 17.957], [7.037, 8.291, 16.187], [4.628, 6.035, 19.004], [3.424, 9.767, 16.37], [6.798, 9.451, 11.62], [5.973, 1.221, 15.749]]}, "notes_on_the_results": {"note": "This is one small cell. Its step scatters from cell to cell by 0.6 to 1.2 V, depending on the layer, so only the mean of many is a prediction. A state's shares are as the DFT code divides it among the atoms, and another division would give other shares. In 30 of the 114 cells in the mean, cutting 3 bonds or fewer would part the two films. The other 84 have a mean shift of −0.62 ± 0.10 V."}, "run_times": ["melt and quench of 2 cells with the learned potential PET-MAD, 64 runs (172 atoms): 2,128 to 6,033 s each on 4 vCPUs (AMD EPYC, Intel Xeon).", "r²SCAN relaxation, 127 runs (172 atoms): 105 to 955 s each on 16 vCPUs (AMD EPYC, Intel Xeon).", "HSE06 single point, 3 runs (172 atoms): 422 to 523 s each on 16 vCPUs (AMD EPYC, Intel Xeon)."]}